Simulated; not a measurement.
{"formula": "Y2FeCoAl4", "space_group": "Amm2", "property": "relaxed structure and formation energy", "method": {"name": "r²SCAN", "program": "dft", "known_error": "On magnetic metals in our tests, it missed measured formation enthalpies by 0.08 eV per atom and volumes by 2% on average. Its competing phases and elements may have used any of our builds. Put on one zero, their energies agreed within 0.13 meV per atom in nine of ten, but about one magnetic run in fifty ended in another state."}, "notes": ["A learned potential took the relaxation's first steps, and DFT finished it. No distortion of lower symmetry was looked for, except any that an order of spins or orbitals brings, so the crystal may be unstable against one.", "The hull is built from a list of measured and predicted phases of these elements, in the same method. Most of those were relaxed by a learned potential and then loosely by DFT, which in a few left the potential's cell as it was.", "In our tests the cohesive energies of 22 transition metals missed by 0.4 eV per atom on average, and a compound carries its elements' errors in proportion.", "The states at the Fermi level are averaged over about 0.1 eV.", "A label such as Y1 counts that element's sites, in the structure's order.", "Our list of phases has no other structure of this formula, so none was compared.", "r²SCAN puts the magnetic metals Cr, Fe and Co too low in energy beside many of their compounds, so one that has been made can seem unstable, most of all where that element is among its competing phases. In our tests, the formation energies of CoSb, Co₂P, Zr₂Co, HfCo₂, FeGe, FeSi and Cr₃Si lay about 0.1 to 0.2 eV per atom above measured ones, but those of Pt's alloys with Cr or Fe (CrPt₃, FePt, FePt₃ and Fe₃Pt) lay about as far below.", "r²SCAN can give a metal moments that are too large, or that the real one lacks, and can choose the wrong order."], "caution": "Some of these results are doubtful; see the notes after them.", "structure": {"cell": {"a": 6.998, "b": 4.018, "c": 10.277}, "sites": [["Y", "2a", 0, 0, 0], ["Y", "2b", 0.5, 0, 0.1238], ["Fe", "2a", 0, 0, 0.2767], ["Co", "2b", 0.5, 0, 0.8497], ["Al", "4c", 0.2005, 0, 0.7235], ["Al", "4c", 0.3114, 0, 0.4047]], "relaxed_in": "r²SCAN", "before_relaxation": {"source": "a calculated one from the Open Quantum Materials Database", "space_group": "Amm2", "cell": {"a": 7.012, "b": 4.023, "c": 10.144}, "sites": [["Y", "2a", 0, 0, 0], ["Y", "2b", 0.5, 0, 0.1194], ["Fe", "2a", 0, 0, 0.2769], ["Co", "2b", 0.5, 0, 0.8436], ["Al", "4c", 0.1952, 0, 0.72], ["Al", "4c", 0.3073, 0, 0.399]]}}, "values": {"formation_energy_eV_per_atom": -0.405, "energy_above_hull_meV_per_atom": 86, "cohesive_energy_eV_per_atom": 4.41, "band_gap_eV": 0.0, "states_at_fermi_level_per_eV_per_atom": 0.69, "unenhanced_sommerfeld_coefficient_mJ_per_K2_per_mol_of_atoms": 1.62, "density_g_per_cm3": 4.6, "volume_Å3_per_atom": 18.06, "magnetic_order": "antiferromagnetic", "kind_of_order_is_decided_in_this_method": true, "net_moment_μB_per_formula_unit": 0.0, "dimensions_of_bonding": 3, "is_polar": true, "nearest_neighbours_Å": {"Co–Al": 2.46, "Fe–Al": 2.51, "Y–Co": 2.82, "Y–Fe": 2.84}, "neighbours": {"Y1": "3 Fe (1 at 2.84 and 2 at 3.05 Å) and 10 Al (4 at 3.12, 2 at 3.17 and 4 at 3.36 Å)", "Y2": "3 Co (1 at 2.82 and 2 at 3.07 Å) and 10 Al (4 at 3.08, 2 at 3.17 and 4 at 3.29 Å)", "Fe": "6 Al (4 at 2.51 and 2 at 2.55 Å) and 3 Y (1 at 2.84 and 2 at 3.05 Å)", "Co": "6 Al (2 at 2.46 and 4 at 2.47 Å) and 3 Y (1 at 2.82 and 2 at 3.07 Å)", "Al1": "1 Co at 2.46 Å, 2 Fe at 2.51 Å, 3 Al (1 at 2.81 and 2 at 2.85 Å) and 5 Y (2 at 3.08, 1 at 3.17 and 2 at 3.36 Å)", "Al2": "2 Co at 2.47 Å, 1 Fe at 2.55 Å, 3 Al (1 at 2.64 and 2 at 2.85 Å) and 5 Y (2 at 3.12, 1 at 3.17 and 2 at 3.29 Å)"}, "shortest_distances_of_other_pairs_Å": {"Y–Y": 3.72}, "lowest_mixture_of_other_formulas": [{"formula": "YAl2", "space_group": "Fd-3m", "share_of_atoms": 0.7, "formation_energy_eV_per_atom": -0.581, "structure_is_from": "the Materials Project"}, {"formula": "Fe9Co7", "space_group": "Pm-3m", "share_of_atoms": 0.133, "formation_energy_eV_per_atom": -0.205, "structure_is_from": "the Materials Project"}, {"formula": "Fe3Co4Al", "space_group": "P4/mmm", "share_of_atoms": 0.133, "formation_energy_eV_per_atom": -0.31, "structure_is_from": "Alexandria"}, {"formula": "YAl", "space_group": "Pbcm", "share_of_atoms": 0.033, "formation_energy_eV_per_atom": -0.479, "structure_is_by_analogy": true}], "energy_above_that_mixture_meV_per_atom": 86}, "notes_on_the_results": {"notes": ["The formation energy is relative to hcp Y (ferromagnetic in r²SCAN, unlike the real metal; the moments lower that metal by about 40 meV per Y atom), ferromagnetic bcc Fe, ferromagnetic fcc Co (lower in r²SCAN than its usual form) and fcc Al.", "Against the structure on which the magnetic orders were first compared, the lowest one's relaxation strains the crystal by up to 1.2% and shifts atoms by up to 0.05 Å."]}, "run_times": {"relaxation_and_ground_state": ["The learned potential PET-OMat, first guess at the structure, which DFT may not use (8 atoms): 9 s on 4 vCPUs (AMD EPYC).", "r²SCAN single point, 7 runs (8 atoms): from 14 s (72 k-points, spin-polarised) to 33 s (320 k-points, spin-polarised, light settings) on 4 vCPUs (AMD EPYC), summing to 2.5 min.", "r²SCAN single point, 10 runs (spin-polarised): from 16 s (16 atoms, 160 k-points, light settings) to 41 s (16 atoms, 300 k-points) on 16 vCPUs (AMD EPYC), summing to 4.0 min.", "r²SCAN relaxation, 3 runs (spin-polarised): from 19 s (8 atoms, 300 k-points, 6 steps) to 45 s (16 atoms, 300 k-points, 4 steps) on 16 vCPUs (AMD EPYC), summing to 1.8 min.", "r²SCAN single point with band energies (16 atoms, 300 k-points, bands at 169 k-points, spin-polarised): 78 s on 16 vCPUs (AMD EPYC).", "Together these used 2.1 vCPU-hours."]}}